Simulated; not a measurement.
{"formula": "Ni2CoSe4", "space_group": "P-1", "property": "band gap", "method": {"name": "HSE06, without phonons or spin–orbit coupling", "program": "dft", "known_error": "In our tests HSE06 left no gap in two magnets that are measured to have one of about 1 eV or more."}, "notes": ["The calculation keeps the crystal's symmetry, so it could miss a gap that needs orbitals or charges to order, or atoms to pair.", "The remaining notes are on the crystal's structure and ground state.", "Without a U, r²SCAN can turn an insulating sulfide or selenide with moments into a metal, as r²SCAN did GaV₄S₈ in our tests, though most such metals had no gap in HSE06 either."], "caution": "The crystal's structure or ground state is in some doubt; see the notes after the results.", "values": {"band_gap_eV": 0.0, "sizes_of_the_largest_moments_within_atomic_spheres_μB": {"Ni": 1.19, "Co": 0.42, "Se": 0.11}}, "structure": {"cell": {"a": 3.742, "b": 5.988, "c": 6.029, "alpha": 64.01, "beta": 86.16, "gamma": 76.96}, "sites": [["Ni", "2i", 0.3552, 0.449, 0.3089], ["Co", "1a", 0, 0, 0], ["Se", "2i", 0.0904, 0.7594, 0.4455], ["Se", "2i", 0.4142, 0.2451, 0.0397]], "relaxed_in": "r²SCAN", "starting_structure": "a calculated one from the Alexandria database"}, "ground_state": {"method": "r²SCAN", "program": "dft", "energy_above_hull_meV_per_atom": 70, "band_gap_eV": 0.0, "magnetic_order": "antiferromagnetic"}, "notes_on_the_results": {"notes": ["The remaining notes are on the crystal's structure and ground state.", "The crystal lies 70 meV per atom above another structure of this formula, one built by analogy with a form of Ni₂CoS₄, in space group Imma.", "DFT often gives a metal weak moments that the real one lacks, so this one's may not be real."]}, "run_times": {"this_property": ["HSE06 single point with band energies, 2 runs (14 atoms, 75 k-points, bands at 16 k-points, spin-polarised): 4.9 to 6.5 min each on 16 vCPUs (Intel Xeon).", "PBEsol+U single point, 2 runs (14 atoms, 12 k-points, spin-polarised): 9 to 11 s each on 4 vCPUs (Intel Xeon).", "PBEsol+U search for the lowest filling of the orbitals (14 atoms, 12 k-points, spin-polarised, light settings): 54 s on 4 vCPUs (Intel Xeon).", "Together these used 3.1 vCPU-hours."]}}